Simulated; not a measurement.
{"formula": "C13H9BrO", "space_group": "P-1", "property": "band gap", "method": {"name": "HSE06, without phonons or spin–orbit coupling, but for the values that name the coupling", "program": "dft", "known_error": ""}, "notes": ["HSE06's band edges were sought on its k-mesh, at points where the ground state's bands lie at or near their edges, and where its own levels pointed to a narrower gap. So a place that symmetry doesn't fix is usually taken from those bands, and is only rough.", "Coordinates of k are in the reciprocal axes of the conventional cell."], "values": {"band_gap_eV": 3.98, "gap_type": "indirect, but nearly direct", "valence_top_at": "Γ", "conduction_bottom_at": "near k = (0.06, −0.22, 0.39)", "least_direct_gap_eV": 4.01, "least_direct_gap_at": "Γ", "band_gap_with_spin_orbit_eV": 3.98}, "structure": {"cell": {"a": 6.045, "b": 7.082, "c": 11.947, "alpha": 97.8, "beta": 97.81, "gamma": 91.15}, "sites": [["C", "2i", 0.0082, 0.1398, 0.1813], ["C", "2i", 0.0246, 0.2657, 0.4975], ["C", "2i", 0.0479, 0.8433, 0.7093], ["C", "2i", 0.1026, 0.2438, 0.3837], ["C", "2i", 0.1099, 0.3382, 0.7078], ["C", "2i", 0.1836, 0.2689, 0.6043], ["C", "2i", 0.2126, 0.2152, 0.1627], ["C", "2i", 0.2448, 0.3337, 0.8106], ["C", "2i", 0.3094, 0.3157, 0.3648], ["C", "2i", 0.3628, 0.3028, 0.2546], ["C", "2i", 0.3952, 0.1929, 0.606], ["C", "2i", 0.4555, 0.2585, 0.8092], ["C", "2i", 0.4675, 0.8137, 0.2916], ["H", "2i", 0.0547, 0.6036, 0.2936], ["H", "2i", 0.1066, 0.9341, 0.8894], ["H", "2i", 0.208, 0.8979, 0.6938], ["H", "2i", 0.1884, 0.3889, 0.8905], ["H", "2i", 0.2568, 0.2036, 0.0772], ["H", "2i", 0.304, 0.8734, 0.291], ["H", "2i", 0.4274, 0.3858, 0.435], ["H", "2i", 0.4552, 0.1373, 0.5275], ["H", "2i", 0.5225, 0.3609, 0.2408], ["O", "2i", 0.1761, 0.7219, 0.497], ["Br", "2i", 0.3535, 0.7395, 0.0506]], "relaxed_in": "r²SCAN+rVV10", "starting_structure": "a measured one from the Crystallography Open Database"}, "ground_state": {"method": "r²SCAN+rVV10", "program": "dft", "energy_above_hull_meV_per_atom": 209, "band_gap_eV": 3.09, "magnetic_order": "none"}, "notes_on_the_results": {"notes": ["At their nearest, the two edges' k-points lie 0.28 Å⁻¹ apart.", "Spin–orbit coupling doesn't change the gap in r²SCAN on this structure, and so is taken not to change HSE06's."]}, "run_times": {"this_property": ["HSE06 single point with band energies (48 atoms, 12 k-points, bands at 8 k-points): 24 s on 16 vCPUs (AMD EPYC).", "r²SCAN single point, 2 runs (48 atoms): 7 s (24 k-points) and 12 s (90 k-points) on 16 vCPUs (AMD EPYC).", "r²SCAN single point with band energies, 2 runs (48 atoms, 24 k-points): 11 s (bands at 31 k-points) and 17 s (bands at 104 k-points) on 16 vCPUs (AMD EPYC).", "r²SCAN+SOC single point with band energies (48 atoms, 24 k-points, with a search for the band edges over many further k-points): 24 s on 16 vCPUs (AMD EPYC).", "Together these used 25 vCPU-minutes.", "Of these, the runs added for a study of the band edges with spin–orbit coupling (methods run: r²SCAN, r²SCAN+SOC) used 19 vCPU-minutes.", "A calculation may also rest on runs that weren't added for it."]}}